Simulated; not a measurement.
{"formula": "Zn2Sn2Sb3As", "space_group": "C2", "property": "lattice thermal conductivity", "of": {"temperature_K": 600}, "method": {"name": "the phonons' Boltzmann equation with three-phonon, four-phonon and isotope scattering, and wave-like tunnelling between branches, on forces from r²SCAN+rVV10", "program": "The DFT code, phono3py 4.13 and FourPhonon 1.3, with our own scripts for the force constants", "known_error": "In our test of r²SCAN near 300 K on 44 crystals that are bonded in three dimensions, it lay typically 13% above single crystals' measured values and 50% above polycrystals', and one in ten was off by a factor of 2."}, "notes": ["Sb and As are ordered here on sites with like surroundings, over which a real sample may mix them at random. The conductivity is the ordered model's. Scattering by disorder is left out, so the disordered alloy's may be several times lower, above all where it mixes unlike masses.", "The conductivity is a mean over directions, for the perfect lattice as it is at 0 K, whether or not that survives to this temperature.", "The force constants were fitted to the forces in 178 randomly displaced supercells, without the long-range forces of Born charges, for which the crystal's gap in r²SCAN+rVV10 is too narrow.", "The strongest bonds set the cubic forces' share, which says little of a loosely held atom.", "The carriers' medians are weighted by the heat that each mode carries, and that of the free path needn't be the product of the other two. These medians follow whichever modes still carry the heat, so more scattering can raise them.", "Branches are counted from the lowest at each wavevector.", "The phonons' mesh has 1,210 wavevectors, and a listed mode's share of the heat is that of all its equivalent wavevectors together. The modes nearest Γ also stand for the longer waves that the mesh misses, so their shares, and those of the lowest frequencies, depend on the mesh. The four-phonon rates are sampled at random, so the lifetime and share of a mode that is scattered mostly that way can be far off.", "Tunnelling between branches is in the conductivity, and is left out of the shares of the heat and of the medians.", "The grains' walls are taken to scatter every phonon. The values by axis within one grain have the bulk crystal's tunnelling.", "An element's sites are numbered in the order in which the structure lists them.", "Wavevectors q are in the reciprocal axes of the conventional cell.", "The values leave out spin–orbit coupling.", "The remaining notes are on the crystal's structure and ground state.", "With spin–orbit coupling a gap in r²SCAN+rVV10 is usually too narrow, so it needn't be nearer the real one than the gap without."], "caution": "The crystal's structure or ground state is in some doubt; see the notes after the results.", "values": {"conductivity_W_per_m_K": 4.9, "conductivity_by_axis_W_per_m_K": {"a": 5.0, "b": 4.9, "c": 4.9}, "isotopically_pure_conductivity_W_per_m_K": 5.0, "conductivity_in_100_nm_grains_W_per_m_K": 2.6, "conductivity_by_axis_within_one_100_nm_grain_W_per_m_K": {"a": 2.6, "b": 2.7, "c": 2.7}, "frequency_below_which_heat_is_carried_in_100_nm_grains_cm-1": {"50%": 44, "90%": 95}, "percent_of_heat_by_the_lowest_three_branches_in_100_nm_grains": 60, "lattice_thermal_diffusivity_mm2_per_s": 3.5, "isochoric_heat_capacity_MJ_per_m3_K": 1.39, "heat_carriers": {"median_free_path_nm": 86, "median_speed_km_per_s": 2.1, "median_lifetime_ps": 42, "percent_of_heat_capacity_that_carries_half_the_heat": 0.84}, "frequency_below_which_heat_is_carried_cm-1": {"50%": 32, "90%": 79}, "percent_of_heat_by_frequency_cm-1": {"0 to 20": 23, "20 to 30": 20, "30 to 40": 21, "40 to 50": 13, "50 to 60": 5, "60 to 70": 6, "70 to 80": 3, "80 to 90": 3, "90 to 100": 2, "over 100": 5}, "percent_of_heat_by_branch": {"1": 27, "2": 27, "3": 23, "4": 2, "5": 2, "6": 3, "7 to 24": 16}, "modes_that_carry_the_most_heat": [{"branch": 3, "at": "q = (0, 1/11, 0)", "equivalent_wavevectors": 2, "frequency_cm-1": 18, "speed_km_per_s": 3.7, "lifetime_ps": 160, "percent_of_heat": 2.4}, {"branch": 3, "at": "q = (1/5, 0, 0)", "equivalent_wavevectors": 2, "frequency_cm-1": 20, "speed_km_per_s": 3.7, "lifetime_ps": 160, "percent_of_heat": 2.3}, {"branch": 3, "at": "q = (1/5, 1/11, 0)", "equivalent_wavevectors": 4, "frequency_cm-1": 29, "speed_km_per_s": 3.9, "lifetime_ps": 76, "percent_of_heat": 2.1}, {"branch": 3, "at": "q = (0, 1/11, 1/11)", "equivalent_wavevectors": 4, "frequency_cm-1": 30, "speed_km_per_s": 4.0, "lifetime_ps": 69, "percent_of_heat": 2.1}, {"branch": 3, "at": "q = (1/5, 1/11, −1/11)", "equivalent_wavevectors": 4, "frequency_cm-1": 31, "speed_km_per_s": 4.1, "lifetime_ps": 59, "percent_of_heat": 1.9}, {"branch": 3, "at": "q = (1/5, 0, −1/11)", "equivalent_wavevectors": 2, "frequency_cm-1": 23, "speed_km_per_s": 3.9, "lifetime_ps": 100, "percent_of_heat": 1.8}, {"branch": 3, "at": "q = (0, 0, 1/11)", "equivalent_wavevectors": 2, "frequency_cm-1": 22, "speed_km_per_s": 3.9, "lifetime_ps": 100, "percent_of_heat": 1.8}, {"branch": 1, "at": "q = (0, 0, 1/11)", "equivalent_wavevectors": 2, "frequency_cm-1": 11, "speed_km_per_s": 2.2, "lifetime_ps": 240, "percent_of_heat": 1.4}], "heat_capacity_weighted_anharmonic_linewidth_percent_of_frequency": 2.8, "that_linewidth_without_four_phonon_scattering_percent": 1.7, "cubic_forces_at_classical_thermal_displacements_percent_of_harmonic": 27, "four_phonon_percent_of_heat_carrying_phonons_scattering": 21, "tunnelling_percent_of_conductivity": 3}, "structure": {"cell": {"a": 13.814, "b": 6.173, "c": 6.169, "beta": 116.41}, "sites": [["Zn", "4c", 0.1188, 0, 0.8542], ["Sn", "4c", 0.1221, 0.5256, 0.3826], ["Sb", "2a", 0, 0.2395, 0], ["Sb", "4c", 0.2496, 0.2633, 0.7794], ["As", "2b", 0, 0.7847, 0.5]], "relaxed_in": "r²SCAN+rVV10", "starting_structure": "a calculated one from the Open Quantum Materials Database"}, "ground_state": {"method": "r²SCAN+rVV10", "program": "dft", "energy_above_hull_meV_per_atom": 11, "magnetic_order": "none"}, "notes_on_the_results": {"notes": ["The conductivity would be 27% higher without four-phonon scattering, and unchanged in the relaxation-time approximation.", "Our own correction for the longest sound waves, which phono3py's mesh samples poorly, gives 13% of the conductivity.", "Tunnelling isn't calculated again for the mean values without four-phonon scattering, with one isotope of each element and in grains, but is held at 0.13 W/(m K).", "By the fitted force constants, the lowest optical mode at Γ is 49 cm⁻¹, with 43% of its kinetic energy on Sb (25% on Sb2 and 17% on Sb1), 30% on Sn and 21% on Zn; and the lowest mode of the waves that double the cell, at q = (1/2, 1/2, 1/2), is 38 cm⁻¹, with 54% of its kinetic energy on Sb (52% on Sb2), 30% on Sn and 14% on Zn. Under 40 cm⁻¹ the fit can be off by tens of cm⁻¹, and can hide a weak instability.", "A separate calculation of its harmonic spectrum, by frozen waves, found no imaginary mode at its own wavevectors.", "The remaining notes are on the crystal's structure and ground state.", "In r²SCAN+rVV10, a gap as narrow as this crystal's is often half the real one, or less."]}, "run_times": {"this_property": ["Drawing of randomly displaced supercells: 1 s on 4 vCPUs (AMD EPYC).", "r²SCAN+rVV10 single point, 182 runs: from 15 s (32 atoms, 16 k-points) to 87 s (40 atoms, 60 k-points) on 16 vCPUs (AMD EPYC), summing to 83 min.", "phono3py and FourPhonon, phonon Boltzmann transport with three-phonon scattering and randomly sampled four-phonon processes, after a fit of force constants to given forces (8 atoms, 1,210 three-phonon q-points): 4.1 min on 16 vCPUs (AMD EPYC).", "Together these used 23 vCPU-hours."]}}